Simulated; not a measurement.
{"formula": "C11H15BF2", "space_group": "P-1", "property": "spin–orbit splittings at the band edges", "method": {"name": "r²SCAN with spin–orbit coupling", "program": "dft", "known_error": "In our tests on 11 semiconductors with no atom heavier than tellurium, r²SCAN's split-off energies were typically 5% under the measured ones (in Carrier and Wei, arXiv:cond-mat/0403409), while its gaps are usually too narrow, and its spin splittings have had only one test against measurement (Sakano et al., arXiv:1205.3005)."}, "notes": ["The bands, and so the gap, were made self-consistent with spin–orbit coupling, with no atom moved.", "The crystal has an inversion, which with time reversal keeps every level twofold, so no band's spins are split.", "Coordinates of k are in the reciprocal axes of the conventional cell.", "The remaining notes are on the crystal's structure and ground state.", "In a crystal of molecules, the gap in r²SCAN+rVV10 was typically 35 to 45% narrower than by G₀W₀ in our tests."], "caution": "The crystal's structure or ground state is in some doubt; see the notes after the results.", "structure": {"cell": {"a": 5.672, "b": 8.977, "c": 10.57, "alpha": 67.92, "beta": 85.69, "gamma": 71.64}, "sites": [["C", "2i", 0.0739, 0.3942, 0.2219], ["C", "2i", 0.0764, 0.8954, 0.7133], ["C", "2i", 0.1003, 0.1365, 0.1873], ["C", "2i", 0.1117, 0.6331, 0.6846], ["C", "2i", 0.1684, 0.5422, 0.192], ["C", "2i", 0.1654, 0.0466, 0.6802], ["C", "2i", 0.1756, 0.2812, 0.1551], ["C", "2i", 0.1819, 0.7802, 0.6493], ["C", "2i", 0.2421, 0.5049, 0.6224], ["C", "2i", 0.3685, 0.3166, 0.0522], ["C", "2i", 0.3705, 0.814, 0.5432], ["H", "2i", 0.0896, 0.1175, 0.7456], ["H", "2i", 0.0844, 0.6464, 0.0967], ["H", "2i", 0.1163, 0.1334, 0.5739], ["H", "2i", 0.1321, 0.5922, 0.2731], ["H", "2i", 0.2271, 0.38, 0.6826], ["H", "2i", 0.1682, 0.5418, 0.5183], ["H", "2i", 0.305, 0.4469, 0.9788], ["H", "2i", 0.3343, 0.9492, 0.4875], ["H", "2i", 0.369, 0.5063, 0.1805], ["H", "2i", 0.3683, 0.0076, 0.6924], ["H", "2i", 0.4396, 0.4922, 0.6153], ["H", "2i", 0.3687, 0.7581, 0.468], ["H", "2i", 0.4134, 0.2343, -0.0056], ["H", "2i", 0.4401, 0.2367, 0.4107], ["H", "2i", 0.458, 0.6987, 0.8983], ["B", "2i", 0.2201, 0.007, 0.1187], ["F", "2i", 0.227, 0.0476, 0.9835], ["F", "2i", 0.328, 0.8437, 0.1909]], "relaxed_in": "r²SCAN+rVV10", "starting_structure": "a measured one from the Crystallography Open Database"}, "values": {"r²SCAN_gap_without_the_coupling_eV": 3.48, "r²SCAN_gap_with_the_coupling_eV": 3.48, "valence_top_at": "Γ", "conduction_bottom_at": "zone-boundary point k = (0.5, 0, 0)", "valence_spin_splitting_meV": 0, "valence_spin_splitting_coefficient_α_eV_Å": 0, "conduction_spin_splitting_meV": 0, "conduction_spin_splitting_coefficient_α_eV_Å": 0}, "ground_state": {"method": "r²SCAN+rVV10", "program": "dft", "energy_above_hull_meV_per_atom": 67, "magnetic_order": "none"}, "notes_on_the_results": {"notes": ["Without the coupling, neither edge is a threefold level that lies clear of the other bands, so no split-off energy is given.", "The remaining notes are on the crystal's structure and ground state.", "Its volume ends 8% smaller and its cell's a ends 6% shorter than in the measured structure from which it began. The calculation leaves out thermal and zero-point expansion."]}, "run_times": {"this_property": ["r²SCAN single point, 2 runs (58 atoms): 8 s (24 k-points) and 17 s (108 k-points) on 16 vCPUs (AMD EPYC).", "r²SCAN single point with band energies, 3 runs (58 atoms, 24 k-points): from 8 s (bands at 30 k-points) to 27 s (bands at 114 k-points) on 16 vCPUs (AMD EPYC), summing to 47 s.", "r²SCAN+SOC single point with band energies (58 atoms, 24 k-points, with a search for the band edges over many further k-points): 23 s on 16 vCPUs (AMD EPYC).", "Together these used 25 vCPU-minutes."]}}